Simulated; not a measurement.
{"formula": "BaCaS2", "space_group": "P6_3/mmc", "property": "orbital make-up of the electronic states", "method": {"name": "r²SCAN+rVV10, with Löwdin's projections of the states", "program": "our DFT code", "known_error": "In our tests on 61 crystals, our DFT code and VASP agreed within 0.05 eV on a centre and 1 point on a share nine times in ten, but another choice of orbitals often changes a share by 10 to 60% of itself, and typically moves a centre by 0.1 eV, or by 0.3 for an early metal's d and 0.7 for a metal's p."}, "notes": ["Our DFT code projects the states on free atoms' orbitals, made orthogonal by Löwdin's method, and our own script averages over energy, so counts and shares are approximate.", "A shell's centre is the mean energy of the middle 80% of its filled states, over all its element's atoms, and its marks are the means around their 10% and 90% points. Its count includes its share of the bonds, so a formally empty shell has one too.", "Energies are from the valence-band top, and states are counted down to −17 eV. A shell may have gaps between its marks, so its centre is a mean and needn't be a level. Weight in a distant band can pull a mark far out, and the centre too.", "The shares of the highest filled and the lowest empty state are means over any states that are degenerate with them. Those within 0.3 eV can differ, since a flatter band nearby can outweigh that state.", "The rest of the states lies in shells that aren't named, such as most elements' outer s, or in no orbital, as between the atoms. Most metals' empty p shells aren't projected on, so their neighbours' counts and shares take in part of that weight.", "The empty d shells of Ba and Ca are projected on for the shares, and not for the counts.", "The d shells of Ba and Ca are wide enough to take in part of the neighbours' states, so their weight in the filled states can be too high.", "These states are calculated without spin–orbit coupling, which would split Ba 5p.", "The remaining notes are on the crystal's structure and ground state.", "The gap in r²SCAN+rVV10 is typically 20 to 30% too narrow, by our tests."], "structure": {"cell": {"a": 4.195, "c": 14.248}, "sites": [["Ba", "2c", "1/3", "2/3", 0.25], ["Ca", "2a", 0, 0, 0], ["S", "4f", "1/3", "2/3", 0.6106]], "relaxed_in": "r²SCAN+rVV10", "starting_structure": "a calculated one from the Alexandria database"}, "values": {"filled_shells": {"Ba 5p": {"electrons_per_atom": 6.0, "centre_eV": -12.01, "lower_mark_eV": -12.8, "upper_mark_eV": -10.6}, "S 3p": {"electrons_per_atom": 5.4, "centre_eV": -1.33, "lower_mark_eV": -2.3, "upper_mark_eV": -0.7}}, "shares_within_0.3_eV_of_the_valence_band_top_percent": {"S 3p": 92, "Ba 5d": 3, "Ca 3d": 1, "the rest": 3}, "shares_within_0.3_eV_of_the_conduction_band_bottom_percent": {"Ba 5d": 58, "Ca 3d": 30, "S 3p": 4, "the rest": 8}, "shares_of_the_highest_filled_state_percent": {"S 3p": 97, "the rest": 3}, "shares_of_the_lowest_empty_state_percent": {"Ba 5d": 56, "Ca 3d": 33, "S 3p": 3, "the rest": 8}}, "ground_state": {"method": "r²SCAN+rVV10", "program": "our DFT code", "energy_above_hull_meV_per_atom": 62, "magnetic_order": "none"}, "notes_on_the_results": {"notes": ["The highest energy at which Ba 5p holds most of the states is −11.69 eV, and the next band begins 0.20 eV above that."]}, "run_times": {"this_property": ["Our DFT code, r²SCAN+rVV10 single point with density of states, 2 runs (8 atoms, 147 k-points, 900-point k-mesh for the density of states): 9 to 10 s each on 16 vCPUs (AMD EPYC).", "Of these, the runs added for the analysis of the shells (methods run: r²SCAN+rVV10) used 2.7 vCPU-minutes.", "Of these, the runs added for the analysis of the band edges (methods run: r²SCAN+rVV10) used 2.4 vCPU-minutes.", "A calculation may also rest on runs that weren't added for it."]}}